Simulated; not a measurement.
{"formula": "Li6Eu2P5", "space_group": "I4/mmm", "property": "Mössbauer parameters", "of": {"nucleus": "151Eu"}, "method": {"name": "r²SCAN", "program": "dft", "known_error": "In our tests its isomer shifts missed 26 measured ones by 1.3 mm/s on average, of a range of 14."}, "notes": ["The parameters are for atoms at rest. Velocities are for the γ ray of 21.54 keV. The coupling is eQVzz, for the ground level's tabulated quadrupole moment Q of +903 mb (Stone, IAEA, INDC(NDS)-0833, 2021).", "The isomer shift is against EuF₃, from the density at the nucleus by a straight line that is fitted to the measured shifts of 26 sites. It spreads the shifts of Eu(II) about half as widely again as they are measured. For Eu(III) it has held only in oxides and a fluoride. Beside Cl and Br, r²SCAN left that ion partly divalent, and its shift 4 mm/s too low. We haven't compared this nucleus's calculated couplings with measured ones.", "Spin–orbit coupling is left out, which can move the gradients at and beside Eu. In our tests it moved some heavy elements' by next to nothing, and Bi's in Bi₂Se₃ by over half.", "The gradients are those of the magnetic state, whose order, uneven filling of the orbitals or slight distortion can give a site a gradient or an asymmetry that the structure's symmetry forbids.", "In a metal, Eu that is really trivalent or of intermediate valence can come out too nearly divalent, with a shift that is several mm/s too low.", "The remaining notes are on the crystal's structure and ground state.", "r²SCAN puts Eu's filled 4f levels too high, which narrows the gap of a compound of divalent Eu or closes it, and its volume can be 5% too small. It also binds trivalent Eu too weakly, by about 0.6 eV for each Eu atom beyond its usual error, in our test against measurement.", "r²SCAN can choose the wrong magnetic order in a metal."], "caution": "The crystal's structure or ground state is in some doubt; see the notes after the results.", "values": {"sites": {"Eu": {"isomer_shift_mm_per_s": -9.7, "quadrupole_coupling_mm_per_s": 8.45, "Vzz_1e21_V_per_m2": 6.72, "asymmetry": 0, "Vzz_axis": "along c"}}}, "structure": {"cell": {"a": 4.134, "c": 26.373}, "sites": [["Li", "4d", 0, 0.5, 0.25], ["Li", "8g", 0, 0.5, 0.0489], ["Eu", "4e", 0, 0, 0.1446], ["P", "2a", 0, 0, 0], ["P", "4e", 0, 0, 0.3057], ["P", "4e", 0, 0, 0.3899]], "relaxed_in": "r²SCAN", "starting_structure": "a guess, made by putting other elements into another crystal's structure, and relaxing or resizing it with learned potentials"}, "ground_state": {"method": "r²SCAN", "program": "dft", "energy_above_hull_meV_per_atom": 0, "magnetic_order": "ferromagnetic", "kind_of_order_is_decided_in_this_method": false}, "notes_on_the_results": {"notes": ["No hyperfine field is given, since in our tests at Eu and Gd its contact part was 3 to 8 times the whole measured field.", "The remaining notes are on the crystal's structure and ground state.", "The magnetic order is undecided, since the lowest states are too close to rank with confidence."]}, "run_times": {"this_property": ["r²SCAN single point with electric field gradients, 2 runs (13 atoms, spin-polarised): 10 s (400 k-points) and 16 s (1,125 k-points) on 16 vCPUs (AMD EPYC)."]}}